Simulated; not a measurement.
{"formula": "La8Rh2IrPt", "space_group": "P2/m", "property": "Mössbauer parameters", "of": {"nucleus": "193Ir"}, "method": {"name": "r²SCAN", "program": "dft", "known_error": "These runs use's own PAW data, which differ from the ground state's."}, "notes": ["Spin–orbit coupling is left out, which can move the gradients at and beside Ir and Pt. In our tests it moved some heavy elements' by next to nothing, and Bi's in Bi₂Se₃ by over half."], "values": {"sites": {"Ir": {"isomer_shift_mm_per_s": 3.77, "quadrupole_splitting_mm_per_s": -4.32, "Vzz_1e21_V_per_m2": -27.4, "asymmetry": 0.35, "Vzz_axis": "towards a neighbouring La"}}}, "structure": {"cell": {"a": 6.872, "b": 8.578, "c": 6.876, "beta": 90.03}, "sites": [["La", "2m", 0.2184, 0, 0.8346], ["La", "2n", 0.2151, 0.5, 0.8393], ["La", "4o", 0.2768, 0.2441, 0.3363], ["Rh", "2i", 0, 0.2504, 0], ["Ir", "1g", 0.5, 0, 0.5], ["Pt", "1h", 0.5, 0.5, 0.5]], "relaxed_in": "r²SCAN", "starting_structure": "a calculated one from the Alexandria database"}, "ground_state": {"method": "r²SCAN", "program": "dft", "energy_above_hull_meV_per_atom": 41, "magnetic_order": "none"}, "notes_on_the_results": {"notes": ["The parameters are for atoms at rest. Velocities are for the γ ray of 73 keV. The splitting has the sign of eQVzz, for the ground level's tabulated quadrupole moment Q of +751 mb (Stone, IAEA, INDC(NDS)-0833, 2021).", "By Löwdin's projections in the DFT code, Ir's d orbitals hold 8.07 electrons, and dxy + dx²−y² − (dxz + dyz)/2 − dz² is −0.01, with z along the axis of Vzz. These counts move charge from anions to cations, so they compare only between sites with like neighbours, and to about 0.03 electron. A positive imbalance makes Vzz more positive, but uneven p orbitals, which aren't counted, often outweigh it.", "The isomer shift is against Ir metal, from the density at the nucleus by a straight line that is fitted to the measured shifts of 7 sites. So few sites make the known error itself unsure, and five of them are complex ions, which we calculated in salts of our own choice."]}, "run_times": {"this_property": ["r²SCAN single point with electric field gradients (12 atoms, 490 k-points): 5.2 min on 4 vCPUs (Intel Xeon).", "r²SCAN single point with electric field gradients on a coarser k-mesh as a check (12 atoms, 200 k-points): 51 s on 4 vCPUs (Intel Xeon).", "r²SCAN single point (12 atoms, 200 k-points): 32 s on 16 vCPUs (AMD EPYC).", "Together these used 33 vCPU-minutes."]}}